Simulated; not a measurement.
{"formula": "CaTi2O5", "space_group": "Cmcm", "property": "electronic permittivity and Born charges", "method": {"name": "HSE06 perturbation theory, with the ions held, on the structure from r²SCAN", "program": "dft", "known_error": "In our tests of HSE06 on 19 crystals without moments, the electronic permittivity was typically 2% from the measured one, and at worst 35% too low."}, "notes": ["The indices and the reflectance, at normal incidence, hold well below the gap and above the vibrations, and the polarisability is by Clausius and Mossotti's relation. A single permittivity is a mean over directions, and the single index and the reflectance follow from the mean electronic permittivity. The principal indices are listed lowest first, and the birefringence is their spread.", "Tensors have x along a and y in the plane of a and b, and a Born tensor is that of the atom at its site's listed position, with a row for each direction of the field. An element's sites are numbered in the structure's order.", "The structure's stability wasn't tested in HSE06.", "The remaining notes are on the crystal's structure and ground state.", "In a wide-gap oxide of Ti, V, Nb, Ta, Mo or W, the gap in r²SCAN is typically 0 to 15% below the measured edge of absorption, by our tests."], "values": {"electronic_permittivity": 3.21, "refractive_index": 1.79, "principal_refractive_indices": [1.775, 1.792, 1.812], "birefringence": 0.036, "reflectance_below_the_gap": 0.081, "electronic_polarisability_Å3_per_formula_unit": 12.0, "electronic_permittivity_tensor": [[3.21, 0, 0], [0, 3.15, 0], [0, 0, 3.28]], "born_charges_e": [{"site": "Ca", "mean": 2.54, "tensor": [[1.95, 0, 0], [0, 3.3, 0], [0, 0, 2.35]]}, {"site": "Ti", "mean": 3.86, "tensor": [[4.22, 0, 0], [0, 3.12, 0], [0, -0.13, 4.23]]}, {"site": "O1", "mean": -2.33, "tensor": [[-1.77, 0, 0], [0, -1.68, 0], [0, 0, -3.55]]}, {"site": "O2", "mean": -1.65, "tensor": [[-0.81, 0, 0], [0, -2.96, 0.51], [0, 0.72, -1.17]]}, {"site": "O3", "mean": -2.31, "tensor": [[-3.5, 0, 0], [0, -0.97, -0.16], [0, -0.22, -2.47]]}]}, "structure": {"cell": {"a": 3.769, "b": 11.017, "c": 11.428}, "sites": [["Ca", "4c", 0, 0.095, 0.25], ["Ti", "8f", 0, 0.2065, 0.5973], ["O", "4c", 0, 0.7126, 0.25], ["O", "8f", 0, 0.0567, 0.6201], ["O", "8f", 0, 0.2378, 0.0758]], "relaxed_in": "r²SCAN", "starting_structure": "a calculated one from the Materials Project"}, "ground_state": {"method": "r²SCAN", "program": "dft", "energy_above_hull_meV_per_atom": 108, "magnetic_order": "none"}, "notes_on_the_results": {"notes": ["The remaining notes are on the crystal's structure and ground state.", "The crystal lies 108 meV per atom above another structure of this formula, one built by analogy with a form of CaGe₂O₅, in space group Pbam."]}, "run_times": {"this_property": ["HSE06 single point (16 atoms, 12 k-points): 5 s on 16 vCPUs (AMD EPYC).", "HSE06 DFPT permittivity and Born charges with their ground state (16 atoms, 12 k-points, further k-points of its own for the field's response): 71 s on 16 vCPUs (Intel Xeon).", "Together these used 20 vCPU-minutes."]}}